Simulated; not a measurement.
{"formula": "Co3Rh", "space_group": "Pm-3m", "property": "optical response and colour of a metal", "method": {"name": "r²SCAN", "program": "dft", "known_error": "In our tests on 21 metals, its reflectance near 633 nm missed the measured one by 4 percentage points in the median, but by 19 to 28 in copper, TiN and AuAl₂, and in an earlier test by 38 in VN."}, "notes": ["The spectrum is that of independent particles, without local fields or spin–orbit coupling. The free electrons' damping isn't calculated, but taken as 0.1 eV. The transitions between bands are smeared by 0.1 eV, and their lifetimes, which would smooth peaks and dips, are left out.", "A reflectance is a flat surface's at normal incidence, and the colour is that of its mirror reflection in daylight. They and ε are means over polarisations. The film is free-standing and has that mean ε, and the sunlight is AM1.5G. The sphere is far smaller than the wavelength, and a value for a range is a mean over photon energy.", "These are the figures of the magnetic order that is given, and can change much with that order. The plasma energy and colour can be far off if the moments are false.", "The lowest plasmon is taken as the first energy at which ε₁ rises through zero with an ε₂ under 2, or under 5 if that zero is sharp.", "The remaining notes are on the crystal's structure and ground state.", "r²SCAN puts the magnetic metals Cr, Fe and Co too low in energy beside many of their compounds, so one that has been made can seem unstable, most of all where that element is among its competing phases.", "r²SCAN can give a metal moments that are too large, or that the real one lacks, and can choose the wrong order."], "caution": "The crystal's structure or ground state is in some doubt; see the notes after the results.", "structure": {"cell": {"a": 3.623}, "sites": [["Co", "3c", 0, 0.5, 0.5], ["Rh", "1a", 0, 0, 0]], "relaxed_in": "r²SCAN", "starting_structure": "a calculated one from the Open Quantum Materials Database"}, "values": {"unscreened_plasma_energy_of_free_electrons_eV": 6.95, "lowest_plasmon_eV": null, "interband_onset_eV": null, "reflectance_percent": {"450 nm": 63, "550 nm": 67, "633 nm": 64, "650 nm": 64}, "permittivity_at_633_nm": {"ε1": -7.2, "ε2": 28}, "interband_ε2": {"0.5 eV": 59, "0.75 eV": 40, "1 eV": 31, "1.25 eV": 30, "1.5 eV": 31, "2 eV": 27, "3 eV": 15, "5 eV": 5.5}, "plasmonic_quality_−ε1/ε2_at_633_nm": 0.26, "colour_CIELAB": {"L*": 85, "a*": -2, "b*": 2, "C*": 3}, "sunlight_absorbed_by_an_opaque_piece_percent": 31, "daylight_through_a_10_nm_film_percent": 16, "absorption_of_a_small_sphere_in_water_um2_per_um3": {"400 to 700 nm": 12, "700 to 1350 nm": 4.0}, "mean_interband_ε2_from_800_to_2500_nm": 36}, "ground_state": {"method": "r²SCAN", "program": "dft", "energy_above_hull_meV_per_atom": 18, "magnetic_order": "ferromagnetic"}, "notes_on_the_results": {"notes": ["The mean ε₁ first rises through zero at 9.83 eV, but with an ε₂ of 2.4 that is too damped to count as a plasmon. With such a loss a zero counts only if its width is under a fifth of its energy, and this one's width is more than that energy. The mean ε has no plasmon up to 24 eV.", "The mean ε₂ of the transitions between bands is already over 1 at 0.3 eV, the lowest energy that is looked at, so no onset is given.", "The absorption of a small sphere of it in water has no strong, clear peak between 0.5 and 5 eV, but rises to 93 μm² per μm³ by 5 eV. The sphere's plasmon needs ε₁ near −3.5 and a small ε₂.", "The remaining notes are on the crystal's structure and ground state.", "The ground state leaves out spin–orbit coupling, which is strong on Rh, and can change or remove the moments, and with them the order and any gap."]}, "run_times": {"this_property": ["r²SCAN single point with independent-particle optics (4 atoms, 4,394 k-points, 37 empty bands, spin-polarised): 6.3 min on 4 vCPUs (AMD EPYC)."]}}